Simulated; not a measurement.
{"formula": "Rb2NaSc3F12", "space_group": "R-3m", "property": "refractive index and optical absorption", "method": {"name": "r²SCAN by independent particles, moved to HSE06's gap, without excitons, local fields, phonons or spin–orbit coupling", "program": "dft", "known_error": "In our tests on 54 crystals with direct gaps over 1.2 eV, it missed the refractive index measured below the gap by 3% on average, while Abbe numbers were about a quarter too high, and absorption near the edge was often only half the measured."}, "notes": ["The onsets rest on HSE06's gap, which is too narrow in such halides, and leave out excitons, which lower a real edge and so take back part of that error. In our tests on five, that gap lay from 1.5 eV under the measured edge of absorption to 0.3 above it.", "Coordinates of k are in the reciprocal axes of the conventional cell.", "The remaining notes are on the crystal's structure and ground state.", "The gap of a halide in r²SCAN is typically 25 to 35% too narrow, by our tests."], "values": {"refractive_index_at_long_wavelengths": 1.41, "electronic_permittivity": 1.98, "refractive_index_at_589_nm": 1.41, "refractive_index_at_589_nm_by_polarisation": {"across c": 1.4, "along c": 1.44}, "birefringence_at_long_wavelengths": 0.039, "birefringence_at_589_nm": 0.041, "abbe_number": 77, "onset_of_direct_absorption_at_1_per_μm_eV": 8.53, "onset_above_band_gap_eV": 0.19, "onset_of_direct_absorption_at_10_per_μm_eV": 8.76, "direct_absorption_at_589_nm_per_μm": 0, "efficiency_of_an_ideal_solar_cell_0.5_μm_thick_by_direct_absorption_percent": 0.0}, "structure": {"cell": {"a": 7.768, "c": 18.46}, "sites": [["Rb", "6c", 0, 0, 0.3545], ["Na", "3a", 0, 0, 0], ["Sc", "9d", 0.5, 0, 0.5], ["F", "18h", 0.1249, 0.8751, 0.1772], ["F", "18h", 0.1522, 0.8478, 0.9394]], "relaxed_in": "r²SCAN", "starting_structure": "a calculated one from the Alexandria database"}, "ground_state": {"method": "r²SCAN", "program": "dft", "energy_above_hull_meV_per_atom": 57, "magnetic_order": "none"}, "notes_on_the_results": {"notes": ["Every transition is moved up by 1.32 eV, which makes the least direct gap 8.41 eV, as in HSE06. The band gap in HSE06 is 8.34 eV, and without phonons nothing is absorbed between the two.", "The transition across r²SCAN's least direct gap, at the zone-boundary point k = (0, 0, 1.5), is weak: its Kane energy 2|p|²/m is 0.06 eV, as a mean over polarisations (0.09 across c and 0.00 along c). That is summed over the 2 transitions within about 0.03 eV of the lowest. The first transition at that point whose mean Kane energy is 1 eV or more lies 0.31 eV higher.", "The polarisations' onsets lie close together: their spread, from where one reaches 1 per μm to where all do, is 0.02 eV.", "Up to 15 eV, the mean ε₂, smoothed by 0.1 eV, has peaks of 1.7 at 9.3 eV, 1.8 at 9.8 eV, 1.7 at 10.8 eV and 2.3 at 12.4 eV."]}, "run_times": {"this_property": ["HSE06 single point with band energies (18 atoms, 16 k-points, bands at 2 k-points): 19 s on 16 vCPUs (Intel Xeon).", "r²SCAN single point with independent-particle optics (18 atoms, 4×4×4 k-mesh, 161 bands, k·p interpolation between the k-points): 61 s on 4 vCPUs (AMD EPYC).", "r²SCAN single point with independent-particle optics (18 atoms, 4×4×4 k-mesh, 1 k-point for the optics, 62 empty bands): 25 s on 4 vCPUs (Intel Xeon).", "Together these used 11 vCPU-minutes."]}}